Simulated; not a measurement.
{"formula": "YFe3", "space_group": "R-3m", "property": "relaxed structure and ground state", "method": {"name": "LDA", "program": "dft", "in_general": "The crystal is relaxed with density functional theory in a plane-wave PAW code, using LDA, the local density approximation, with spin. DFT starts from a learned potential's guess (PET-MAD or PET-OMat) where that lies near the starting structure, and from the starting structure too where the guess goes far. A few collinear magnetic orders are tried wherever a moment survives, and the relaxation keeps the starting symmetry unless such an order lowers it. All this is at 0 K, for perfectly ordered crystals, without zero-point energy, spin–orbit coupling, a Hubbard U or long-range dispersion forces.", "caveats": ["Its PAW files were made for PBE, and in tests two programs' LDA formation energies typically differed by 0.01 eV per atom, and by 0.02 in oxides."]}, "values": {"volume_Å3_per_atom": 13.58, "density_g_per_cm3": 7.84, "formation_energy_eV_per_atom": 0.009, "band_gap_eV": 0.0, "magnetic_order": "ferromagnetic", "net_spin_moment_μB_per_formula_unit": 4.27, "largest_atomic_spin_moment_μB": 1.7}, "structure": {"cell": {"a": 4.893, "c": 23.58}, "sites": [["Y", "3a", 0, 0, 0], ["Y", "6c", 0, 0, 0.1419], ["Fe", "3b", 0, 0, 0.5], ["Fe", "6c", 0, 0, 0.3327], ["Fe", "18h", 0.1665, 0.8335, 0.4141]], "relaxed_in": "LDA", "starting_structure": "a calculated one from the Materials Project", "before_relaxation": {"space_group": "R-3m", "cell": {"a": 5.147, "c": 24.315}, "sites": [["Y", "3a", 0, 0, 0], ["Y", "6c", 0, 0, 0.142], ["Fe", "3b", 0, 0, 0.5], ["Fe", "6c", 0, 0, 0.3326], ["Fe", "18h", 0.166, 0.834, 0.4143]]}}, "notes_on_the_results": {"notes": ["Relaxed YFe₃: space group R-3m, 12 atoms in the primitive cell, 13.58 Å³ per atom, 7.84 g/cm³", "Neighbours: Y1 has 18 Fe (6 at 2.82 and 12 at 3.10 Å) and 2 Y at 3.34 Å. Y2 has 12 Fe (6 at 2.84, 3 at 2.88 and 3 at 2.97 Å) and 4 Y (3 at 3.06 and 1 at 3.34 Å). Fe1 has 6 Fe at 2.47 Å and 6 Y at 2.88 Å [icosahedron]. Fe2 has 9 Fe (3 at 2.36, 3 at 2.38 and 3 at 2.82 Å) and 3 Y at 2.82 Å. Fe3 has 7 Fe at 2.36 to 2.47 Å and 5 Y (2 at 2.84, 1 at 2.97 and 2 at 3.10 Å) [icosahedron].", "Formation energy: 0.009 eV per atom, from hcp Y (space group P6_3/mmc) and hcp Fe (space group P6_3/mmc; LDA puts this form 160 meV per atom lower than bcc Fe).", "Magnetism: ferromagnetic, with a net moment of 4.27 μB per formula unit (μ₀M = 0.917 T). The moments within atomic spheres, whose radii are about 0.4 of each atom's shortest bond and so grow with it, are Y1 −0.10, Y2 −0.16, Fe1 1.63, Fe2 1.70, Fe3 1.42 μB.", "This is the lowest state found from 19 collinear starts. On the structure relaxed from parallel spins, rougher runs with fewer k-points give the states these energies in meV per Fe, by the share of pairs that are opposed: parallel, 0; none of Fe2–Fe3 at 2.36 Å, all at 2.38 Å and all of Fe1–Fe2 at 3.94 Å, +34; half of Fe2–Fe3 at 2.36 Å, half at 2.38 Å and none of Fe1–Fe2 at 3.94 Å, +37; all of Fe2–Fe3 at 2.36 Å, all at 2.38 Å and all of Fe1–Fe2 at 3.94 Å, +48. With each relaxed and with the full k-points, the best other state lies 31 meV per Fe higher. The list leaves out further states, from +52 up.", "Band gap (LDA): none, so it is a metal. The density of states at the Fermi level, averaged over about 0.1 eV, is 0.86 per eV per atom. Its spin polarisation is 16%, in favour of the minority spin."]}, "run_times": {"this_calculation": ["LDA single point, 12 runs (12 atoms): from 6 s (64 k-points, spin-polarised) to 31 s (500 k-points, spin-polarised) on 4 vCPUs (AMD EPYC), summing to 2.5 min.", "LDA relaxation, 3 runs (12 atoms, 256 k-points, spin-polarised): from 8 s to 13 s (both of those: 6 steps) on 16 vCPUs (AMD EPYC), summing to 31 s.", "LDA single point, 8 runs (spin-polarised, light settings): from 19 s to 56 s (both of those: 12 atoms, 196 k-points) on 4 vCPUs (AMD EPYC), summing to 4.9 min.", "LDA single point, 6 runs (spin-polarised): from 24 s (24 atoms, 338 k-points) to 4.2 min (24 atoms, 128 k-points, light settings) on 16 vCPUs, summing to 11 min.", "LDA single point, with its SCF unconverged, 3 runs (12 atoms, 196 k-points, spin-polarised, light settings): 2.2 to 5.6 min each on 4 vCPUs (AMD EPYC), summing to 13 min.", "LDA relaxation (24 atoms, 128 k-points, spin-polarised, 7 steps): 54 s on 16 vCPUs (AMD EPYC).", "LDA single point with band energies (12 atoms, 500 k-points, bands at 154 k-points, spin-polarised): 12 s on 16 vCPUs (AMD EPYC).", "Together these used 4.7 vCPU-hours."]}}